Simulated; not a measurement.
{"reaction": "[InH2Br]2 → 2 InH2Br", "what": "Splitting the dimer of bromodihydridoindium, in the gas", "about": "Each species is calculated as one uncharged molecule in vacuum, in its lowest form found, whatever its form in a real solid, liquid or vapour. Molecules are chosen to fill series, and some have never been made.", "series": ["Splitting the dimer of MH2Br, in the gas", "Splitting the dimer of InBrZ2, in the gas", "Splitting the dimer of InH2Z, in the gas"], "method": {"program": "The DFT code, in Gaussian basis sets, with all electrons and scalar relativity (X2C).", "structures": "Shapes, conformers and spins were searched with the learned potential OrbMol-v2. The lowest few of each spin were then relaxed in PBE0-D3(BJ), which also gave the harmonic vibrations. That used x2c-TZVPPall on C and H, and the energies' basis on other atoms.", "energies": "Single points on those structures, each with a search for lower electronic states, in x2c-TZVPPall (quadruple zeta from K on) with added diffuse functions, and with no counterpoise correction. Open shells are unrestricted, and so is a singlet where that lowers it. Each species has the spin that is lowest in ωB97M-V, which is the main method. ωB97M(2) is a double hybrid.", "CCSD(T)": "On restricted Hartree–Fock orbitals, in x2c-TZVPPall, plus MP2's change on going to x2c-QZVPPall with added diffuse functions. Hf to Hg instead have cc-pwCVTZ-PP and cc-pwCVQZ-PP, with core potentials. The valence is correlated, with any shells just under it, and the rest is frozen. It isn't extrapolated to a complete basis.", "thermal_terms": "An ideal gas at 1 bar, of rigid rotors with PBE0-D3(BJ)'s unscaled harmonic vibrations. The entropy of modes under about 100 cm⁻¹ is damped by Grimme's formula. Only one conformer counts, so entropies and free energies of floppy molecules are rough. All the methods share these terms, and the spin–orbit shift.", "charges_and_bond_orders": "Intrinsic charges and spin populations come from the DFT code's own form of intrinsic atomic orbitals, and bond orders are Wiberg–Mayer indices in similar orbitals.", "spin_orbit_coupling": "Its shift is that of self-consistent two-component PBE0, in a triple-zeta basis with spin–orbit core potentials on heavy atoms. A light degenerate radical has its first-order lowering instead, and a free F, Cl or Br atom has its hydride's shift plus that lowering (an atom's from the DFT code's built-in PBE atom)."}, "check_against_measurements": "This reaction counts as unchecked, as the check had too few cases like it. On 20 measured enthalpies of splitting dimers (halides of Li, Na, K, Al, Ga, In, Sn and Fe, and Al2Me6), ωB97M-V is off by a mean of 5 kJ/mol (3.1%), and passes the marks that were set beforehand.", "check_of_the_search": "Of 139 random reactions that were searched again, with 2.5 times the effort and other random starts, 0 of 263 species and 2 of 32 saddles came out over 4 kJ/mol lower. The largest fall in a barrier was 41 kJ/mol (13%). The reaction enthalpies moved by a mean of 0.1 kJ/mol (0.04%). That leaves out 1 whose repeat hadn't ended.", "products_less_reactants": {"enthalpy_at_298_K_kJ_per_mol": {"ωB97M-V": 120.1, "PBE0-D3(BJ)": 119.9, "r²SCAN-D4": 124.0, "ωB97M(2)": 122.7, "CCSD(T)": 122.4}, "agreement": "The 5 values agree on its sign. They span 4 kJ/mol, or 3% of ωB97M-V's.", "its_parts_kJ_per_mol": {"ωB97M-V electronic energy": 127.3, "spin–orbit shift": -0.7, "PBE0-D3(BJ) zero-point energy": -5.9, "heating to 298 K": -0.6}, "PBE0-D3(BJ)_entropy_at_298_K_J_per_mol_K": 157, "ωB97M-V_Gibbs_energy_at_1_bar_kJ_per_mol": {"298 K": 73, "500 K": 40, "700 K": 8}, "D3(BJ)_dispersion's_part_of_PBE0's_value_kJ_per_mol": 12.9}, "ceilings_on_the_rate": {"method": "A rough ceiling, as no path was searched: the equilibrium constant, times the rate at which the two products would rejoin if every collision of hard spheres 5 Å across did so, and at most kT/h. A barrier to rejoining, a change of spin or the need to line up makes the real rate lower, perhaps by powers of ten. It's the forward rate alone, in the high-pressure limit, so a small molecule at a reactor's pressure can be far slower, and a surface far faster. The rates aren't checked against measurements, and an error of 10 kJ/mol changes one 8-fold at 300 °C. The methods share their entropies, whose error can be tenfold too, and isn't in the spread.", "200 °C": {"log10_of_the_rate_per_s": {"ωB97M-V": 4.4, "PBE0-D3(BJ)": 4.4, "r²SCAN-D4": 3.9, "ωB97M(2)": 4.1, "CCSD(T)": 4.1}, "spread_across_methods_in_powers_of_ten": 0.5, "in_ωB97M-V": {"set_by": "the products' parting", "ΔH_kJ_per_mol": 118, "log10_of_the_prefactor_of_exp(−ΔH/RT)_per_s": 17.3}}, "300 °C": {"log10_of_the_rate_per_s": {"ωB97M-V": 6.7, "PBE0-D3(BJ)": 6.7, "r²SCAN-D4": 6.3, "ωB97M(2)": 6.4, "CCSD(T)": 6.5}, "spread_across_methods_in_powers_of_ten": 0.4, "in_ωB97M-V": {"set_by": "the products' parting", "ΔH_kJ_per_mol": 116, "log10_of_the_prefactor_of_exp(−ΔH/RT)_per_s": 17.2}}, "400 °C": {"log10_of_the_rate_per_s": {"ωB97M-V": 8.3, "PBE0-D3(BJ)": 8.3, "r²SCAN-D4": 8.0, "ωB97M(2)": 8.1, "CCSD(T)": 8.1}, "spread_across_methods_in_powers_of_ten": 0.3, "in_ωB97M-V": {"set_by": "the products' parting", "ΔH_kJ_per_mol": 114, "log10_of_the_prefactor_of_exp(−ΔH/RT)_per_s": 17.2}}}, "species": [{"species": "[InH2Br]2", "name": "bromodihydridoindium dimer", "formula": "H4Br2In2", "spin": "singlet", "starts_relaxed": {"by the learned potential": 48, "by DFT, until clearly higher": 5}, "in_PBE0-D3(BJ)": {"bonds_to_the_centre": [{"ligand": "H", "count": 4, "distances_Å": {"In–H": 1.702}, "bond_order": 0.92, "relaxed_force_constant_N_per_m": 205, "ligand's_intrinsic_charge_e": -0.16}, {"ligand": "Br", "count": 2, "binds": "bridging", "distances_Å": {"In–Br": [2.698, 2.701]}, "sum_of_those_bonds'_orders": 1.1, "ligand's_intrinsic_charge_e": -0.28}], "angles_degrees": {"Br–In–Br": [90], "Br–In–H": [104], "H–In–H": [139]}, "distance_between_the_centres_Å": 3.806, "bond_order_between_the_centres": 0.04, "centre's_charge_e": {"intrinsic": 0.59, "Bader": 1.22}, "dipole_moment_D": 0.03, "highest_filled_level_eV": -8.05, "orbital_gap_eV": 6.69, "zero_point_energy_kJ_per_mol": 71.4, "entropy_at_298_K_J_per_mol_K": 419, "strongest_harmonic_infrared_bands_[cm⁻¹,km/mol]": [[168, 97], [556, 406], [591, 256], [1873, 136], [1895, 365]], "atoms_Å": "In 0.000 0.000 0.000; H -0.743 -1.325 -0.767; H 1.390 0.345 0.919; Br -2.004 1.190 1.359; In -2.035 3.183 -0.463; H -1.252 4.475 0.320; H -3.440 2.890 -1.378; Br -0.070 1.964 -1.854"}}, {"species": "InH2Br", "name": "bromodihydridoindium", "formula": "H2BrIn", "spin": "singlet", "starts_relaxed": {"by the learned potential": 16, "by DFT, until clearly higher": 3}, "in_PBE0-D3(BJ)": {"bonds_to_the_centre": [{"ligand": "H", "count": 2, "distances_Å": {"In–H": 1.707}, "bond_order": 0.91, "relaxed_force_constant_N_per_m": 201, "ligand's_intrinsic_charge_e": -0.17}, {"ligand": "Br", "count": 1, "distances_Å": {"In–Br": 2.481}, "bond_order": 0.97, "relaxed_force_constant_N_per_m": 168, "ligand's_intrinsic_charge_e": -0.35}], "angles_degrees": {"Br–In–H": [113], "H–In–H": [134]}, "centre's_charge_e": {"intrinsic": 0.69, "Bader": 1.21}, "dipole_moment_D": 2.64, "highest_filled_level_eV": -7.82, "orbital_gap_eV": 5.78, "zero_point_energy_kJ_per_mol": 32.7, "entropy_at_298_K_J_per_mol_K": 288, "strongest_harmonic_infrared_bands_[cm⁻¹,km/mol]": [[246, 37], [534, 86], [568, 192], [1860, 68], [1872, 215]], "atoms_Å": "In 0.000 0.000 0.000; H -1.254 -0.530 -1.030; H 1.657 -0.386 0.151; Br -0.747 1.711 1.634"}}], "notes_on_the_results": {"remarks": ["The dimer is bridged by 2 Br."]}, "run_times": ["search over shapes, conformers and spins, with the learned potential OrbMol-v2, 2 runs (4 to 8 atoms): 17 to 58 s each on 4 vCPUs (AMD EPYC).", "PBE0-D3(BJ) relaxations and vibrations, in the DFT code (8 atoms): 747 s on 8 vCPUs (AMD EPYC).", "single points in four functionals, with PBE0's charges and bond orders, in the DFT code (8 atoms): 138 s on 8 vCPUs (AMD EPYC).", "PBE0-D3(BJ) relaxations and vibrations, in the DFT code (4 atoms): 136 s on 4 vCPUs (AMD EPYC).", "single points in four functionals, with PBE0's charges and bond orders, in the DFT code (4 atoms): 54 s on 4 vCPUs (AMD EPYC).", "PBE0 single points without and with spin–orbit coupling, in the DFT code, 2 runs (4 to 8 atoms): 6 to 17 s each on 4 vCPUs (AMD EPYC).", "CCSD(T) in a triple-zeta basis, and MP2 in a quadruple-zeta one, in the DFT code (8 atoms): 84 s on 16 vCPUs (AMD EPYC).", "CCSD(T) in a triple-zeta basis, and MP2 in a quadruple-zeta one, in the DFT code (4 atoms): 15 s on 8 vCPUs (AMD EPYC)."]}